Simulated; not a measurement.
{"formula": "CrAsS", "space_group": "P2_13", "property": "electric field gradients and quadrupole couplings", "method": {"name": "r²SCAN", "program": "dft", "known_error": "In our tests on 74 crystals, none a known magnet or with a U, 83 quadrupole couplings lay typically 10% from the measured ones, but small ones can be far off, and in four salts with nearly degenerate d orbitals Fe's Mössbauer splittings were mostly 1.6 to 3 times too large."}, "notes": ["The gradients are for atoms at rest. Vzz is the tensor's principal value of largest size. A coupling is the size of eQVzz/h, for the isotope's tabulated quadrupole moment Q (Stone, IAEA, INDC(NDS)-0833, 2021).", "The gradients are those of the magnetic state, whose order, uneven filling of the orbitals or slight distortion can give a site a gradient or an asymmetry that the structure's symmetry forbids. Where it makes a site's atoms differ, the largest is given. An NQR line leaves out the hyperfine field of that order, which would split it.", "The remaining notes are on the crystal's structure and ground state.", "r²SCAN can choose the wrong magnetic order, or give one to a crystal that really has none."], "caution": "The crystal's structure or ground state is in some doubt; see the notes after the results.", "structure": {"cell": {"a": 5.951}, "sites": [["Cr", "4a", 0.2578, 0.2578, 0.2578], ["As", "4a", 0.6357, 0.6357, 0.6357], ["S", "4a", 0.8582, 0.8582, 0.8582]], "relaxed_in": "r²SCAN", "starting_structure": "a guess, made by putting other elements into a known structure and scaling its cell"}, "values": {"sites": {"Cr": {"Vzz_1e21_V_per_m2": -0.23, "asymmetry": 0.0, "isotope": "53Cr", "quadrupole_coupling_size_MHz": 0.837, "highest_NQR_line_MHz": 0.419}, "As": {"Vzz_1e21_V_per_m2": 36.7, "asymmetry": 0.0, "Vzz_axis": "along ⟨111⟩ (towards a neighbouring S)", "isotope": "75As", "quadrupole_coupling_size_MHz": 276, "highest_NQR_line_MHz": 138}, "S": {"Vzz_1e21_V_per_m2": 10.6, "asymmetry": 0.0, "isotope": "33S", "quadrupole_coupling_size_MHz": 17.8, "highest_NQR_line_MHz": 8.88}}}, "ground_state": {"method": "r²SCAN", "program": "dft", "energy_above_hull_meV_per_atom": 70, "magnetic_order": "ferromagnetic"}, "notes_on_the_results": {"notes": ["Among the atoms of As, Vzz lies along 4 different directions.", "By Löwdin's projections, As's p orbital along the axis of Vzz holds 0.80 electrons, and the two across it 1.37 each on average. These counts move charge from anions to cations, so they compare only between sites with like neighbours, and to about 0.03 electron. In our tests such counts followed large changes of a gradient, but not always those of about 10%.", "The remaining notes are on the crystal's structure and ground state.", "Without a U, the gap in r²SCAN of a compound with moments on an open d shell can be several times too narrow."]}, "run_times": {"this_property": ["r²SCAN single point with electric field gradients (12 atoms, 250 k-points, spin-polarised): 41 s on 4 vCPUs (AMD EPYC).", "r²SCAN single point (12 atoms, 250 k-points, spin-polarised): 49 s on 4 vCPUs (AMD EPYC).", "Together these used 6.0 vCPU-minutes."]}}